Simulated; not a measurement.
{"property": "core-level binding energies and their shifts (XPS)", "surface": "bare RuAl(110)", "species": "EtCOOH (propionic acid), adsorbed whole. 1 of its C is bonded to 1 Ru of the surface; 1 of its O is bonded to 1 Al and 1 Ru of the surface; 1 of its O is bonded to 1 Ru of the surface.", "structure_from": "r²SCAN+rVV10 in our DFT code relaxed it, after a search with a learned potential. It's the lowest structure found in which the adsorbate stays whole, and its reactions, which may lead lower, weren't searched for. In that functional it lies at -1.11 eV from the clean slab and the free adsorbate.", "series": ["Core levels after adsorption of the carboxylic acids, RCOOH, on bare RuAl(110), changing the group R", "Core levels after adsorption of ethyl compounds, EtX, on bare RuAl(110), changing the head group X", "Core levels after adsorption of EtCOOH on bare silicides and aluminides, changing the compound"], "slab": "The slab was cut from the bulk crystal, with 4 atomic layers. The lowest 2 are held at the bulk's places. Here its cell has 32 Ru, 32 Al, 3 C, 2 O and 6 H in all, on 1.00 nm², which makes 1.00 of the added species per nm².", "definition": "A binding energy is the energy that takes one electron out of that atom's core shell, with the other electrons relaxed and the nuclei held, as in the main line of an X-ray photoelectron spectrum (XPS). It counts from the Fermi level. For a shift from a gas, the clean face's work function is added. A shift is this line less the other, so that a positive one is a higher binding energy. Its initial-state part is the change in the depth of the shell's Kohn–Sham level without a hole, and its final-state part is the rest, which is negative where the hole is better screened. Satellites, multiplets and vibrations are left out.", "method": "Plane-wave PAW DFT in VASP 6.6.1, in r²SCAN, RPBE and PBEsol, all on that one structure, with a cutoff of 450 eV, real-space projectors, Gaussian smearing of 0.15 eV, a Γ-centred 3×3 mesh, and the Coulomb kernel cut off across the vacuum. The PAW files are Ru, Al_GW, C, O and H. Each energy is the difference of two self-consistent total energies, with and without the hole (ΔSCF). The hole is spherical and has no spin, and the rest of the core is frozen. The runs have no spin. The electron goes to the Fermi level. Our own classical correction, for a charge and its mirror image with the calculated dipole, takes out the repulsion of the hole's periodic images. Charges are Bader's, from critic2, and count the hole's own. They're only a rough guide to a shift, since a hole makes its atom's basin swell, and the border between two atoms of one element moves easily. So a species' gain of Bader electrons overstates what the hole draws from the slab, most of all where its atom is bonded to the surface. A bond here is a distance within about 0.4 Å of the sum of two covalent radii.", "scale": "The calculation gives only differences, so each functional is made to match one measured line of each element, which no shift depends on: O 1s at 539.9 eV in H2O gas (as given by Ozaki et al., 2016); C 1s at 290.84 eV in CH4 gas (as given by Wang and Chong, 2025); Ru 3d5/2 at 280 eV from the Fermi level in ruthenium (as given by the X-Ray Data Booklet); Al 2p3/2 at 72.7 eV from the Fermi level in aluminium (as given by Preobrajenski et al., 2021).", "known_errors": "Our lab check was on faces of metals, clean and with atoms or small molecules. r²SCAN missed 19 measured shifts of the substrate's own top atoms by 0.07 eV on average, or 20% of their mean size (RPBE by 0.06 eV and PBEsol by 0.06 eV), and by 0.1 at most, and had the right sign in 15 of the 15 of 0.2 eV or more. It missed 34 binding energies by 0.20 eV on average, or 0.05% (RPBE by 0.26 eV and PBEsol by 0.27 eV), and by 0.7 at most. In a change of those from one species or surface to another it missed by 0.29 eV, or 23% of the changes' mean size. That met our own marks. It had no case like this one, with such a species on this sort of substrate, so these values' errors may be larger. The scale of Ru and Al is set in a metallic crystal, and carries over to other materials less well. On such scales r²SCAN's binding energies of gases were off from measurements by -0.1 to +0.1 eV for Sn, -1.2 to -0.3 eV for Ti, -1.1 to -0.3 eV for Cr, +0.3 to +0.4 eV for Fe and +0.2 to +0.9 eV for Co (at most 0.3%), and no other element was tested. A distance between such a line and another element's has that error too, and shifts between like compounds should be surer. On the molecules by which we chose the PAW files, r²SCAN's shifts differed on average from those of all-electron PySCF, whose whole core relaxes, by 0.03 eV for O (2%; 8 molecules; 0.05 eV in the final-state part alone), 0.05 eV for C (1%; 10 molecules; 0.03 eV in the final-state part alone), 0.34 eV for Ru (5%; 3 molecules; 0.07 eV in the final-state part alone) and 0.15 eV for Al (6%; 6 molecules; 0.09 eV in the final-state part alone). In tests on Al, Cu or Ru, a line moved by 0.02 eV on average and 0.07 at most with the holes twice as far apart, at the same coverage (6 holes, in PBEsol); by 0.01 eV on average and 0.02 at most with a finer k-mesh (6 holes, in PBEsol); by 0.04 eV on average and 0.14 at most with a cutoff of 600 eV and exact projectors (6 holes, in r²SCAN). At the top of a tall species the holes' distance moved one by 0.11 eV. No thicker slab of a metal was tested. No shift of a surface species from a free molecule was checked against measurements, and such a one also has the error of the face's vacuum level. The lines are for this coverage, and include the field of the species in the other cells. In three PBEsol tests outside metals, a quarter of the coverage moved a line by 0.14 to 0.37 eV, or 14 to 27% of the species' change to the vacuum level. A line also depends on its structure: bonds 0.02 Å shorter moved one molecule's Hf 4f by 0.22 eV.", "substrate": {"about": "Its own lines are of a hole in a supercell of 128 atoms of the bulk crystal, at the slab's calculated lattice. The scales' crystals have lattices of their own, so even a pure metal's line can differ a little from the one that sets its scale.", "binding_energy_eV": {"Ru 3d5/2": {"r²SCAN": 278.67, "RPBE": 278.71, "PBEsol": 278.68}, "Al 2p3/2": {"r²SCAN": 71.62, "RPBE": 71.71, "PBEsol": 71.67}}, "clean_face's_work_function_eV": {"r²SCAN": 4.75, "RPBE": 4.58, "PBEsol": 4.8}, "work_function_with_the_species_in_r²SCAN_eV": 3.98}, "lines": [{"line": "O 1s", "atom": "O1", "which_is": "O in EtCOOH, bonded to C, and to Al and Ru of the surface", "atoms_like_it_with_itself": 1, "bond_lengths_ang": {"C": [1.36], "surface Al": [1.93], "surface Ru": [2.22]}, "height_over_the_clean_face's_outermost_heavy_atom_ang": 1.6, "binding_energy_eV": {"r²SCAN": 531.37, "RPBE": 531.37, "PBEsol": 531.55}, "shifts": [{"from": "free EtCOOH's O bonded to C", "eV": {"RPBE": -2.0, "PBEsol": -1.78}, "initial-state_part_in_r²SCAN_eV": 1.97, "final-state_part_in_r²SCAN_eV": -3.92}], "in_r²SCAN": {"bader_charge_without_and_with_the_hole_e": [-1.29, -0.82], "species'_gain_of_bader_electrons_with_the_hole": 0.6, "correction_for_the_hole's_images_already_included_eV": 0.0}}, {"line": "C 1s", "atom": "C2", "which_is": "C in EtCOOH, bonded to 2 O and C, and to Ru of the surface", "atoms_like_it_with_itself": 1, "bond_lengths_ang": {"O": [1.36, 1.45], "C": [1.51], "surface Ru": [2.07]}, "height_over_the_clean_face's_outermost_heavy_atom_ang": 2.0, "binding_energy_eV": {"r²SCAN": 286.64, "RPBE": 286.61, "PBEsol": 286.78}, "shifts": [{"from": "free EtCOOH's C bonded to 2 O and C", "eV": {"r²SCAN": -3.58, "RPBE": -3.48, "PBEsol": -3.3}, "initial-state_part_in_r²SCAN_eV": 0.51, "final-state_part_in_r²SCAN_eV": -4.09}], "in_r²SCAN": {"bader_charge_without_and_with_the_hole_e": [0.9, -0.01], "species'_gain_of_bader_electrons_with_the_hole": 0.82, "correction_for_the_hole's_images_already_included_eV": -0.01}}, {"line": "O 1s", "atom": "O3", "which_is": "O in EtCOOH, bonded to H and C, and to Ru of the surface", "atoms_like_it_with_itself": 1, "bond_lengths_ang": {"H": [0.97], "C": [1.45], "surface Ru": [2.22]}, "height_over_the_clean_face's_outermost_heavy_atom_ang": 2.1, "binding_energy_eV": {"r²SCAN": 533.19, "RPBE": 533.17, "PBEsol": 533.28}, "shifts": [{"from": "free EtCOOH's O bonded to H and C", "eV": {"r²SCAN": -2.07, "RPBE": -2.13, "PBEsol": -1.93}, "initial-state_part_in_r²SCAN_eV": 1.08, "final-state_part_in_r²SCAN_eV": -3.15}], "in_r²SCAN": {"bader_charge_without_and_with_the_hole_e": [-1.14, -0.75], "species'_gain_of_bader_electrons_with_the_hole": 0.57, "correction_for_the_hole's_images_already_included_eV": -0.02}}, {"line": "C 1s", "atom": "C4", "which_is": "C in EtCOOH, bonded to 2 H and 2 C", "atoms_like_it_with_itself": 1, "bond_lengths_ang": {"H": [1.09, 1.1], "C": [1.51, 1.52]}, "height_over_the_clean_face's_outermost_heavy_atom_ang": 3.3, "binding_energy_eV": {"r²SCAN": 285.08, "RPBE": 285.11, "PBEsol": 285.12}, "shifts": [{"from": "free EtCOOH's C bonded to 2 H and 2 C", "eV": {"r²SCAN": -1.6, "RPBE": -1.65, "PBEsol": -1.53}, "initial-state_part_in_r²SCAN_eV": 0.58, "final-state_part_in_r²SCAN_eV": -2.18}], "in_r²SCAN": {"bader_charge_without_and_with_the_hole_e": [0.04, -1.06], "species'_gain_of_bader_electrons_with_the_hole": 0.52, "correction_for_the_hole's_images_already_included_eV": -0.11}}, {"line": "C 1s", "atom": "C5", "which_is": "C in EtCOOH, bonded to 3 H and C", "atoms_like_it_with_itself": 1, "bond_lengths_ang": {"H": [1.09, 1.09, 1.1], "C": [1.52]}, "height_over_the_clean_face's_outermost_heavy_atom_ang": 3.3, "binding_energy_eV": {"r²SCAN": 284.63, "RPBE": 284.66, "PBEsol": 284.59}, "shifts": [{"from": "free EtCOOH's C bonded to 3 H and C", "eV": {"r²SCAN": -1.56, "RPBE": -1.64, "PBEsol": -1.56}, "initial-state_part_in_r²SCAN_eV": 0.62, "final-state_part_in_r²SCAN_eV": -2.18}], "in_r²SCAN": {"bader_charge_without_and_with_the_hole_e": [0.0, -1.12], "species'_gain_of_bader_electrons_with_the_hole": 0.42, "correction_for_the_hole's_images_already_included_eV": -0.13}}, {"line": "Ru 3d5/2", "atom": "Ru6", "which_is": "surface Ru bonded to 6 Al and 4 Ru, and to C and O of the species", "atoms_like_it_with_itself": 1, "bond_lengths_ang": {"Al": [2.54, 2.55, 2.59, 2.68, 2.72, 2.72], "Ru": [2.9, 2.98, 3.02, 3.03], "species C": [2.07], "species O": [2.22]}, "height_over_the_clean_face's_outermost_heavy_atom_ang": 0.1, "binding_energy_eV": {"r²SCAN": 279.15, "RPBE": 279.16, "PBEsol": 279.14}, "shifts": [{"from": "the substrate's own line", "eV": {"r²SCAN": 0.49, "RPBE": 0.46, "PBEsol": 0.45}, "initial-state_part_in_r²SCAN_eV": 0.47, "final-state_part_in_r²SCAN_eV": 0.02}], "in_r²SCAN": {"bader_charge_without_and_with_the_hole_e": [-1.18, -1.17], "correction_for_the_hole's_images_already_included_eV": 0.0}}, {"line": "Al 2p3/2", "atom": "Al7", "which_is": "surface Al bonded to 6 Ru and 3 Al, and to O of the species", "atoms_like_it_with_itself": 1, "bond_lengths_ang": {"Ru": [2.52, 2.58, 2.59, 2.6, 2.67, 2.68], "Al": [2.95, 2.96, 3.02], "species O": [1.93]}, "height_over_the_clean_face's_outermost_heavy_atom_ang": 0.1, "binding_energy_eV": {"r²SCAN": 72.29, "RPBE": 72.35, "PBEsol": 72.32}, "shifts": [{"from": "the substrate's own line", "eV": {"r²SCAN": 0.67, "RPBE": 0.65, "PBEsol": 0.65}, "initial-state_part_in_r²SCAN_eV": 0.74, "final-state_part_in_r²SCAN_eV": -0.07}], "in_r²SCAN": {"bader_charge_without_and_with_the_hole_e": [1.93, 0.74], "correction_for_the_hole's_images_already_included_eV": 0.0}}, {"line": "Ru 3d5/2", "atom": "Ru8", "which_is": "surface Ru bonded to 6 Al and 4 Ru, and to O of the species", "atoms_like_it_with_itself": 1, "bond_lengths_ang": {"Al": [2.52, 2.57, 2.58, 2.61, 2.62, 2.67], "Ru": [2.9, 2.98, 2.99, 3.01], "species O": [2.22]}, "height_over_the_clean_face's_outermost_heavy_atom_ang": 0.0, "binding_energy_eV": {"r²SCAN": 278.67, "RPBE": 278.7, "PBEsol": 278.7}, "shifts": [{"from": "the substrate's own line", "eV": {"r²SCAN": 0.0, "RPBE": 0.0, "PBEsol": 0.02}, "initial-state_part_in_r²SCAN_eV": 0.14, "final-state_part_in_r²SCAN_eV": -0.14}], "in_r²SCAN": {"bader_charge_without_and_with_the_hole_e": [-1.53, -1.4], "correction_for_the_hole's_images_already_included_eV": 0.0}}], "agreement_of_the_functionals": {"shifts_whose_sign_they_agree_on": 7, "shifts_whose_sign_they_disagree_on": 0, "other_shifts_within_0.1_eV_of_zero_in_one_or_more": 1, "their_mean_span": "0.12 eV, or 8% of the shifts' mean size"}, "clean_face's_top_atoms'_binding_energies_in_r²SCAN_eV": ["Ru bonded to 6 Al and 4 Ru, 0.0 Å deep: 278.53", "Al bonded to 6 Ru and 4 Al, 0.0 Å deep: 71.71", "Al bonded to 8 Ru and 6 Al, 2.1 Å deep: 71.68", "Ru bonded to 8 Al and 6 Ru, 2.1 Å deep: 278.81"], "structure": {"about": "In Å, with z along the outward normal. The atoms with lines are numbered, and the rest of the species and the slab's nearest atoms follow.", "cell_ang": [[11.907, 0.0, 0.0], [-5.954, 8.42, 0.0], [0.0, 0.0, 21.0]], "atoms": ["O1 0.00 0.00 0.00", "C2 0.22 -1.28 0.42", "O3 1.63 -1.56 0.54", "C4 -0.49 -1.69 1.68", "C5 -1.96 -1.29 1.76", "Ru6 -0.50 -1.55 -1.50", "Al7 0.92 0.72 -1.53", "Ru8 2.39 -1.51 -1.55", "H -2.38 -1.59 2.72", "H -2.08 -0.22 1.64", "H -2.54 -1.78 0.97", "H 0.05 -1.22 2.52", "H -0.36 -2.77 1.80", "H 2.04 -0.92 1.14", "Ru 2.43 2.74 -1.60", "Al 3.87 -3.55 -1.60", "Al 0.91 -3.66 -1.64", "Al -2.05 -3.58 -1.61", "Al 0.92 -1.49 -3.66", "Ru -0.56 0.61 -3.63", "Al 3.88 0.60 -1.59", "Ru -0.60 2.81 -1.63", "Ru 2.40 0.60 -3.67", "Al 3.90 -1.49 -3.69", "Al -2.08 -1.49 -3.71", "Al -2.09 0.65 -1.65", "Ru -3.52 -1.46 -1.59", "Al 0.93 2.72 -3.70", "Ru 2.41 -3.58 -3.70", "Ru -0.58 -3.58 -3.68", "Ru 5.40 -1.48 -1.59"]}, "run_times": ["the ground state of a slab in VASP, in PBEsol and then RPBE and then r²SCAN (75 atoms): 957 s on 16 vCPUs (AMD EPYC).", "a core hole of a slab in VASP, in PBEsol and then RPBE and then r²SCAN, 8 runs (75 atoms): 956 to 1,395 s each on 16 vCPUs (AMD EPYC, Intel Xeon)."]}